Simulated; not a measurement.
{"fragment": "SiH3SiH2", "formula": "Si2H5", "covered_by": "F*, 14 in the cell, or 13.6 a nm²", "face": "Ir(111)", "about": "Part of a network of reactions for the thermal atomic layer deposition of Ir on itself. The slab was cut from the crystal at rev-vdW-DF2's lattice (a = 3.859 Å), and is 11.1 Å thick, with its lowest 67% of atoms held. In rev-vdW-DF2's tests of this slab with Cl, CO and an adatom, a finer k-mesh than the energies' moved an energy of adsorption by up to 0.02 eV (1.0%), a wider cell (where the site was the same) by 0.05 eV (2.3%), and more held layers by 0.06 eV (2.9%), where the percentages are of those energies' mean size.", "method": "Plane-wave PAW DFT in our DFT code. rev-vdW-DF2 made the structures and vibrations, from starts that learned potentials proposed, and r²SCAN+rVV10, optB88-vdW and RPBE are single points on those structures. optB88-vdW is close kin to rev-vdW-DF2, so their agreement shows little. RPBE has no dispersion, so it binds large fragments too weakly, to the slab and to each other. A star marks what is adsorbed. Energies are electronic, with no zero-point energy unless they say so. PET-MAD ran with D3 dispersion. The slab is Ir96, with its lowest 64 atoms held, in a cell of 1.03 nm² by 27.5 Å, with a dipole correction. Its k-mesh is 2×2 shifted for structures and 3×3 shifted for energies, which are extrapolated from a Gaussian smearing of 0.2 eV. Each energy had a search for lower electronic states. rev-vdW-DF2's also tested for a magnet, and the other methods have spin only where it found one. In a bond or a structure the slab's atoms are marked (s) and the layer's (l), and z is from the slab's highest atom under the layer alone. Atoms count as bonded within 1.22 times the sum of their covalent radii plus 0.1 Å, and hollows of different stacking aren't told apart. Wavenumbers are with the slab held still, so by the reduced mass the stretch of a bond to one of its atoms is too low, by up to about half where that atom is much the lighter. The layer is held still too, so the stretch of a heavy atom's bond to one of its light atoms can be several times too low. The layer's copies are spectators, and whatever the equation names is added to them. Every structure has that same count, which stay whole on the slab but are arranged anew, and its energy is taken against the layer alone, as its own search arranged it, which needn't be the lowest way. What is added can squeeze the spectators into the rest of a small cell, which can cost more than on a wide face at this coverage. Only a metal atom that is added, bare or in a complex, may bond to spectators, and not if one of its ligands is their like. Any other bond to one counts as another species, and so as another step. Whether such a layer would form, or last at a process's temperature, isn't tested here.", "the_layer_alone_in_rev-vdW-DF2": {"copies_by_their_bonds": {"F to 1 Ir": 14}}, "known_errors": ["Against 9 binding energies of H, O and small molecules on Ru, Rh and Ir, derived from measurements, the mean absolute error was 0.33 eV (29% of the mean size) in rev-vdW-DF2, 0.49 (43%) in r²SCAN+rVV10, 0.33 (29%) in optB88-vdW and 0.29 (25%) in RPBE. In rev-vdW-DF2, all of them were too strong. RPBE's error is mostly that of NH₃ and two alkanes, which it binds too weakly or not at all. In rev-vdW-DF2, 7 differences between them of over 0.2 eV (0.61 on average) were 25% off, and 100% had the right sign. So rev-vdW-DF2 missed our pass mark (0.2 eV and 25%, with differences under 50% off and 85% right in sign). Trends between faces are barely tested. No measured case had a halogen, a precursor or a large ligand, or was on Mo or a compound.", "That check is of clean faces. Among spectators only two values were checked, water's binding among O on Ru and CO's barrier to burning among O on Rh (with 0.44 of a layer, against the measured 0.5), and the mean absolute error was 0.18 eV (20% of the mean size) in rev-vdW-DF2, 0.33 (37%) in r²SCAN+rVV10, 0.18 (21%) in optB88-vdW and 0.27 (30%) in RPBE. These are too few for a pass.", "A lower arrangement may exist. A fragment that is no step's reactant has seldom had such a start.", "Of 161 random states and tops on covered faces, a search twice as long from another seed found one lower by over 0.1 eV for 29 (18%), by 1.12 eV at most, and only a higher one for 25. It found one for 1 of the 2 that had none.", "In 14 random cases with no spin in the narrower cells, VASP's r²SCAN+rVV10 gave the saddles' heights over their two ends within 0.008 eV of this program's on average (1.0% of their mean size), and 0.04 eV at worst."], "search": "The learned potential PET-MAD relaxed 56 starts, and then 32 changes to the lowest. Some were set aside, as it bonded to a spectator (43 starts); a spectator rose out of contact with the slab (9 starts). Another learned potential relaxed the lowest again. DFT relaxed 1 of the proposed structures.", "reaction": "2 SiH4(g) → SiH3SiH2* + 1.5 H2(g)", "its_energy_eV": {"covered": {"rev-vdW-DF2": -2.19, "r²SCAN+rVV10": -2.52, "optB88-vdW": -2.18, "RPBE": -0.55, "range": "1.97 eV, 106% of their mean size (0.34 eV without RPBE)", "signs": "agree"}}, "in_rev-vdW-DF2": {"bonded": "Si to 1 Ir; H to 1 Ir", "bonds_to_the_slab_Å": {"Si1–Ir(s)": [2.5], "H5–Ir(s)": [1.68]}, "own_bonds_Å": {"Si1–H2": 1.48, "Si1–H3": 1.48, "Si1–Si4": 2.34, "Si4–H5": 1.67, "Si4–H6": 1.49, "Si4–H7": 1.48}, "bader_charge_e": 1.04, "bader_charges_e": {"Si1": 1.95, "H2": -0.54, "H3": -0.54, "Si4": 1.65, "H5": -0.36, "H6": -0.56, "H7": -0.56}, "work_function_eV": {"the_layer_alone": 8.56, "with_it": 7.31}, "wavenumbers_cm-1": "108 118 146 148 242 318 409 417 479 544 585 597 638 844 888 1057 1816 2163 2182 2189 2215", "to_the_nearest_spectators_Å": ["H5–F(l) 2.24", "Si1–F(l) 2.80", "Si1–F(l) 2.81"], "structure_Å": "Si1 0.00 0.00 2.55; H2 0.77 1.11 3.15; H3 -1.35 -0.11 3.15; Si4 1.15 -1.99 3.03; H5 1.58 -2.76 1.62; H6 0.38 -3.12 3.60; H7 2.52 -1.89 3.59; Ir(s) -0.04 0.06 0.06; Ir(s) 1.32 -2.29 0.03; F(l) 2.70 -4.68 1.90; F(l) -1.41 -2.34 1.91; F(l) 2.74 0.06 1.92"}, "notes": ["On the clean face it relaxed to 2 SiH* + 3 H*."], "run_times": ["a search for a fragment's layers with the learned potential PET-MAD (118 atoms): 2,085 s on 16 vCPUs (AMD EPYC).", "anneals by molecular dynamics, and relaxations with a learned potential, and not DFT (110 atoms): 94 s on one shared H100.", "relaxations with a learned potential, and not DFT, 2 runs (110 to 117 atoms): 1 s each on one shared H100.", "rev-vdW-DF2 relaxation of a slab in our DFT code, 5 runs (110 to 117 atoms): 66 to 149 s each on 16 vCPUs (AMD EPYC, Intel Xeon).", "rev-vdW-DF2 single point on a slab in our DFT code, with a search for lower electronic states, 3 runs (110 to 117 atoms): 64 to 534 s each on 16 vCPUs (AMD EPYC).", "a search for a fragment's poses with the learned potential PET-MAD (103 atoms): 191 s on 16 vCPUs (AMD EPYC).", "a search for a fragment's poses among spectators with the learned potential PET-MAD (117 atoms): 1,353 s on 16 vCPUs (Intel Xeon).", "r²SCAN+rVV10 single point on a slab in our DFT code, with a search for lower electronic states, 2 runs (110 to 117 atoms): 309 to 794 s each on 16 vCPUs (AMD EPYC, Intel Xeon).", "optB88-vdW single point on a slab in our DFT code, with a search for lower electronic states, 2 runs (110 to 117 atoms): 61 to 113 s each on 16 vCPUs (AMD EPYC).", "RPBE single point on a slab in our DFT code, with a search for lower electronic states, 2 runs (110 to 117 atoms): 54 to 143 s each on 16 vCPUs (AMD EPYC, Intel Xeon).", "rev-vdW-DF2 force constants of an adsorbate by finite differences in our DFT code, 2 runs (117 atoms): 1,033 to 1,423 s each on 16 vCPUs (Intel Xeon)."]}